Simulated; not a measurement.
{"formula": "TiOF2", "space_group": "C222_1", "property": "band gap", "method": {"name": "HSE06, without phonons or spin–orbit coupling, but for the values that name the coupling", "program": "dft"}, "notes": ["HSE06's band edges were sought on its k-mesh, at points where the ground state's bands lie at or near their edges, and where its own levels pointed to a narrower gap. So a place that symmetry doesn't fix is usually taken from those bands, and is only rough.", "Coordinates of k are in the reciprocal axes of the conventional cell."], "caution": "The crystal's structure or ground state is in some doubt; see the notes after the results.", "values": {"band_gap_eV": 5.04, "gap_type": "indirect, but nearly direct", "valence_top_at": "near k = (0.26, 0.97, 0)", "conduction_bottom_at": "zone-boundary point k = (0.5, 0.5, 0)", "least_direct_gap_eV": 5.07, "least_direct_gap_at": "zone-boundary point k = (0.5, 0.5, 0)", "band_gap_with_spin_orbit_eV": 5.03}, "measured": ["Measured on TiOF2 (cubic, Pm-3m): band gap 2.97 eV (powder, UV-Vis diffuse reflectance)."], "structure": {"cell": {"a": 4.913, "b": 8.72, "c": 9.029}, "sites": [["Ti", "8c", 0.2228, 0.1548, 0.3774], ["O", "4a", 0.6933, 0, 0], ["O", "4b", 0, 0.6515, 0.25], ["F", "4b", 0, 0.0202, 0.25], ["F", "4b", 0, 0.2958, 0.25], ["F", "8c", 0.1315, 0.1848, 0.9941]], "relaxed_in": "r²SCAN+rVV10", "starting_structure": "a calculated one from the Materials Project"}, "ground_state": {"method": "r²SCAN+rVV10", "program": "dft", "energy_above_hull_meV_per_atom": 16, "band_gap_eV": 3.83, "magnetic_order": "none"}, "notes_on_the_results": {"notes": ["The gap with spin–orbit coupling is HSE06's, less the 0.01 eV that the coupling takes from the gap in r²SCAN on this structure.", "The remaining notes are on the crystal's structure and ground state.", "The crystal's relaxation began in space group P2_1 with 16 atoms in the primitive cell, and ended within 0.03 Å of the higher symmetry of space group C222_1.", "The crystal's strongest bonds, judged by their lengths, formed layers before its relaxation, and now form a three-dimensional network.", "The crystal lies 16 meV per atom above another structure of this formula, one from our own calculations in space group P3_121."], "on_the_method": {"known_error": "In our tests on 35 oxides of early transition metals to which it gave over 4 eV, HSE06's gap was always wider than the measured one, mostly an edge of absorption, by 1.0 eV on average."}}, "run_times": {"this_property": ["HSE06 single point with band energies (16 atoms, 28 k-points, bands at 9 k-points): 22 s on 16 vCPUs (AMD EPYC).", "r²SCAN single point (16 atoms, 48 k-points): 15 s on 4 vCPUs (AMD EPYC).", "r²SCAN single point (16 atoms, 216 k-points): 10 s on 16 vCPUs (AMD EPYC).", "r²SCAN single point with band energies, 2 runs (16 atoms, 48 k-points): 8 s (bands at 68 k-points) and 16 s (bands at 114 k-points) on 16 vCPUs.", "r²SCAN+SOC single point with band energies (16 atoms, 48 k-points, with a search for the band edges over many further k-points): 37 s on 16 vCPUs (AMD EPYC).", "Together these used 26 vCPU-minutes.", "Of these, the runs added for a study of the band edges with spin–orbit coupling (methods run: r²SCAN, r²SCAN+SOC) used 20 vCPU-minutes.", "A calculation may also rest on runs that weren't added for it."]}}